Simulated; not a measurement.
{"fragment": "Al(CH3)", "formula": "AlCH3", "face": "W(110)", "about": "Part of a network of reactions for the thermal atomic layer deposition of W on itself. The slab was cut from the crystal at rev-vdW-DF2's lattice (a = 3.172 Å), and is 6.7 Å thick, with its lowest 50% of atoms held. In rev-vdW-DF2's tests of this slab with Cl, CO and an adatom, a finer k-mesh than the energies' moved an energy of adsorption by up to 0.04 eV (2.1%), a wider cell (where the site was the same) by 0.010 eV (0.5%), and more held layers by 0.02 eV (0.8%), where the percentages are of those energies' mean size.", "method": "Plane-wave PAW DFT. rev-vdW-DF2 made the structures and vibrations, from starts that learned potentials proposed, and r²SCAN+rVV10, optB88-vdW and RPBE are single points on those structures. optB88-vdW is close kin to rev-vdW-DF2, so their agreement shows little, and RPBE has no dispersion, so it binds large fragments too weakly. A star marks what is adsorbed. Each fragment is alone in its cell on a clean face, where a film that grows is crowded and rough. Energies are electronic, with no zero-point energy unless they say so. The slab is W64, with its lowest 32 atoms held, in a cell of 1.14 nm² by 25 Å, with a dipole correction. Its k-mesh is 3×3 for structures and 3×3 for energies, which are extrapolated from a Gaussian smearing of 0.2 eV. Each energy had a search for lower electronic states. rev-vdW-DF2's also tested for a magnet, and the other methods have spin only where it found one. Free molecules and solids were relaxed in rev-vdW-DF2 too, in cells and meshes of their own, and each method has one cutoff for them and the slab. Atoms count as bonded within 1.22 times the sum of their covalent radii plus 0.1 Å, and hollows of different stacking aren't told apart. Wavenumbers are with the slab held still, so by the reduced mass the stretch of a bond to one of its atoms is too low, by up to about half where that atom is much the lighter.", "search": "The learned potential PET-MAD relaxed 40 starts, which were made by docking it at random sites. It then tried 16 changes to the lowest. Another learned potential relaxed 96 more starts. DFT relaxed 2 of the proposed structures.", "known_errors": ["Against 9 binding energies of H, O and small molecules on Ru, Rh and Ir, derived from measurements, the mean absolute error was 0.33 eV (29% of the mean size) in rev-vdW-DF2, 0.49 (43%) in r²SCAN+rVV10, 0.33 (29%) in optB88-vdW and 0.29 (25%) in RPBE. In rev-vdW-DF2, all of them were too strong. RPBE's error is mostly that of NH₃ and two alkanes, which it binds too weakly or not at all. In rev-vdW-DF2, 7 differences between them of over 0.2 eV (0.61 on average) were 25% off, and 100% had the right sign. So rev-vdW-DF2 missed our pass mark (0.2 eV and 25%, with differences under 50% off and 85% right in sign). Trends between faces are barely tested. No measured case had a halogen, a precursor or a large ligand, or was on Mo or a compound.", "In all 26 whole reactions that were checked against tabulated enthalpies (of metal halides, carbonyls and RuO₄), all four methods put the way from the gaseous precursor to the film too far uphill, by a mean 1.6 to 1.9 eV a molecule (47% to 57% of the mean size). Their spread doesn't show this error, and how it's shared among the steps is unknown.", "A random 75 early fragments were searched again, about three times as hard and from another seed. In rev-vdW-DF2 that found a state over 0.1 eV lower (3% of a mean formation energy) in 6 of them, by at most 0.8 eV. The larger ones among them had had about 50 to 65 starts on PET-MAD, where later ones have 112."], "first_starts_that_became_something_else_on_PET-MAD": {"Al* + CH3*": 1}, "formation_energy_eV": {"reaction": "Al(solid) + CH4(g) → Al(CH3)* + 0.5 H2(g)", "rev-vdW-DF2": -0.79, "r²SCAN+rVV10": -0.88, "optB88-vdW": -0.87, "RPBE": -0.53, "range": "0.35 eV, 46% of their mean size (0.09 eV without RPBE)", "signs": "agree"}, "in_rev-vdW-DF2": {"bonded": "Al to 4 W", "bonds_to_the_slab_Å": {"Al1–W(s)": [2.65, 2.65, 3.0, 3.0]}, "own_bonds_Å": {"Al1–C2": 1.96, "C2–H3": 1.1, "C2–H4": 1.1, "C2–H5": 1.1}, "bader_charge_e": 0.72, "bader_charges_e": {"Al1": 1.41, "C2": -0.73, "H3": 0.01, "H4": 0.01, "H5": 0.01}, "work_function_eV": {"clean": 5.02, "with_it": 4.88}, "d_band_centre_of_the_bonded_atoms_when_clean_eV": 0.0, "largest_move_of_a_slab_atom_Å": 0.06, "wavenumbers_cm-1": "40 56 65 109 164 231 623 627 632 1158 1392 1393 2935 3019 3020", "structure_Å": "Al1 0.00 0.00 2.08; C2 0.00 0.00 4.04; H3 -0.12 -1.03 4.42; H4 -0.83 0.61 4.43; H5 0.94 0.41 4.43; W(s) -0.95 -1.34 -0.01; W(s) -1.81 1.28 0.06; W(s) 1.81 -1.28 0.05; W(s) 0.95 1.34 -0.01"}, "run_times": ["a search for a fragment's poses with the learned potential PET-MAD (69 atoms): 137 s on 16 vCPUs (Intel Xeon).", "relaxations with a learned potential, and not DFT (69 atoms): 15 s on one shared H100.", "rev-vdW-DF2 relaxation of a slab, 3 runs (64 to 69 atoms): 78 to 320 s each on 16 vCPUs (AMD EPYC, Intel Xeon).", "rev-vdW-DF2 single point on a slab, with a search for lower electronic states, 3 runs (64 to 69 atoms): 122 to 979 s each on 16 vCPUs (AMD EPYC, Intel Xeon).", "r²SCAN+rVV10 single point on a slab, with a search for lower electronic states, 2 runs (64 to 69 atoms): 151 to 282 s each on 16 vCPUs (AMD EPYC, Intel Xeon).", "optB88-vdW single point on a slab, with a search for lower electronic states, 2 runs (64 to 69 atoms): 45 to 53 s each on 16 vCPUs (AMD EPYC).", "RPBE single point on a slab, with a search for lower electronic states, 2 runs (64 to 69 atoms): 29 to 51 s each on 16 vCPUs (AMD EPYC).", "rev-vdW-DF2 force constants of an adsorbate by finite differences in the DFT code (69 atoms): 729 s on 16 vCPUs (AMD EPYC)."]}